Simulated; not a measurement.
{"formula": "CdZnS2", "space_group": "Pna2_1", "property": "point defect", "of": {"defect": "N on S's site", "site": ["S", "4a", 0.0678, 0.6115, 0.6402]}, "method": {"name": "HSE06 supercell at one k-point, with the atoms held where r²SCAN left them after a search in PBEsol, and corrected for its size", "program": "VASP 6.6.1, with our DFT code for the band gap and the permittivities, and pydefect 0.10.1 for the correction"}, "notes": ["Only the nearest neighbours are listed, so longer bonds may be left out.", "The remaining notes are on the crystal's structure and ground state.", "The gap in r²SCAN is typically 20 to 30% too narrow, by our tests."], "caution": "Some of these results are doubtful; see the notes after them.", "values": {"host_band_gap_eV": 2.69, "stable_charges": [2, 1, 0, -1], "transition_levels": [{"charges": "+2/+1", "above_valence_band_eV": 0.19, "below_conduction_band_eV": 2.49}, {"charges": "+1/0", "above_valence_band_eV": 0.48, "below_conduction_band_eV": 2.21}, {"charges": "0/-1", "above_valence_band_eV": 0.61, "below_conduction_band_eV": 2.08}]}, "structure": {"cell": {"a": 6.866, "b": 7.988, "c": 6.5}, "sites": [["Cd", "4a", 0.0876, 0.1235, 0], ["Zn", "4a", 0.0781, 0.6261, -0.0003], ["S", "4a", 0.0678, 0.6115, 0.6402], ["S", "4a", 0.097, 0.1386, 0.6083]], "relaxed_in": "r²SCAN", "starting_structure": "a calculated one from the Alexandria database"}, "ground_state": {"method": "r²SCAN", "program": "our DFT code", "energy_above_hull_meV_per_atom": 6, "magnetic_order": "none"}, "notes_on_the_results": {"notes": ["Charges from +3 to −1 were calculated, in a supercell of 48 atoms whose images lie 9.5 Å apart. There, at one mean-value k-point, away from Γ, VASP relaxed 19 defect structures with PBEsol, and then, with r²SCAN, the best at each charge that the defect held. A relaxation stops, often at its first step in the second functional, once it is predicted to gain under 4 meV more in the first or 8 meV in the second, and that gain is counted. One that runs out of steps may have up to 50 meV left. The size correction (after Kumagai and Oba) uses a static permittivity of 8.6 to 9.2 by axis. Of two sites it is on the one that is lowest at a charge of −1, by 0.05 eV in PBEsol. Its other charges were started only there, and on another site its levels may differ.", "VASP then ran HSE06 on five of the defect's structures and on the perfect cell, with the atoms held. Those are the states that were stable in r²SCAN or might become so, and the hybrid hasn't tested any other charge. The valence-band top is the perfect cell's highest level, moved by r²SCAN's step from its k-point to the true top, and the gap of 2.7 eV is HSE06's by our DFT code.", "As the Fermi level rises through the gap, the defect's charge goes from +2 to +1, then 0, then −1. (+2/+1) lies 0.19 eV above the valence-band top and 2.49 eV below the conduction-band bottom. (+1/0) lies 0.48 eV above the valence-band top and 2.21 eV below the conduction-band bottom. (0/−1) lies 0.61 eV above the valence-band top and 2.08 eV below the conduction-band bottom.", "Counting from the valence-band top, the study from r²SCAN's energies, in the same gap, has (+2/0) at 0.17 eV; (0/−1) at 0.72 eV.", "At a charge of −1, it has 2 Zn at 1.94 Å and 2 Cd at 2.19 Å, where S had 2 Zn at 2.34 Å and 2 Cd at 2.54 Å. At a charge of 0, with one unpaired electron and 65% of the atoms' spin on one N, it has 2 Zn at 1.96 Å and 2 Cd at 2.29 to 2.32 Å, where S had 2 Zn at 2.34 Å and 2 Cd at 2.54 Å. At a charge of +1, it has 1 S at 1.81 Å, 2 Zn at 2.00 to 2.03 Å and 1 Cd at 2.26 Å, where S had 2 Zn at 2.34 Å and 2 Cd at 2.54 Å (of which 1 Cd is now 4.24 Å away), and lies 1.1 Å off the site, and one S atom has moved 1.0 Å towards the defect's site. At a charge of +2, with one unpaired electron and 81% of the atoms' spin on one N and one S, it has 1 S at 1.69 Å, 2 Zn at 2.11 Å and 1 Cd at 2.36 Å, where S had 2 Zn at 2.34 Å and 2 Cd at 2.54 Å (of which 1 Cd is now 4.31 Å away), and lies 1.2 Å off the site, and one S atom has moved 1.2 Å towards the defect's site.", "At a charge of +2, HSE06 leaves a force of 0.8 eV/Å, net of any in the perfect cell, on an atom, so that state might gain up to some tenths of an eV by relaxing.", "That near the valence-band top, and at so high a charge, (+2/+1) may not lie in the gap at all, given the error of the correction for the cell's size.", "The charge 0 is stable by only 0.07 eV, which is within this method's error, so it may not be stable at all. HSE06 often makes so wide a gap too narrow, by a few tenths of an eV or, in the widest, by over 2 eV, so levels may lie further from one edge or both than is given, and one just inside the true gap may be missed."], "on_the_method": {"known_error": "Only two deep acceptors' levels were checked, which were 0.06 and 0.13 eV deeper than measured."}}, "run_times": {"this_property": ["Our DFT code, r²SCAN single point (16 atoms, 36 k-points): 22 s on 4 vCPUs (AMD EPYC).", "Our DFT code, HSE06 single point (16 atoms, 36 k-points): 91 s on 16 vCPUs (AMD EPYC).", "Our DFT code, r²SCAN single point with band energies (16 atoms, 54 k-points, bands at 4 k-points): 28 s on 4 vCPUs (AMD EPYC).", "Our DFT code, r²SCAN DFPT Γ-point phonons, permittivity and Born charges with their ground state (16 atoms, 48 k-points, 150-point k-mesh for the density and further k-points of its own for the field's response): 2.8 min on 16 vCPUs (AMD EPYC).", "pydefect, finite-size charge corrections, 30 runs: 1 to 3 s each on 4 vCPUs (AMD EPYC), summing to 65 s.", "Its runs, timed or not, include those on the perfect crystal, and the semilocal search for the defect's structures."]}}